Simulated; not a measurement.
{"step": "Mo(NH)(CO)2* → Mo(NH)(CO)* + CO*", "face": "β-Mo₂N(001)", "about": "Part of a network of reactions for the thermal atomic layer deposition of Mo2N on itself. The slab was cut from the crystal at rev-vdW-DF2's lattice (a = 4.244, c = 7.987 Å), and is 10.3 Å thick, with its lowest 67% of atoms held and Mo and N outermost. In rev-vdW-DF2 it had the lowest surface energy of 12 endings with the film's own formula, of 8 low-index faces that aren't polar, each in its smallest cell. In rev-vdW-DF2's tests of this slab with Cl, CO and an adatom, a finer k-mesh than the energies' moved an energy of adsorption by up to 0.03 eV (1.3%), a wider cell (where the site was the same) by 0.01 eV (0.4%), and more held layers by 0.01 eV (0.6%), where the percentages are of those energies' mean size. In rev-vdW-DF2 3.5% of the bulk crystal's phonon modes are imaginary, down to 125i cm⁻¹, so it may distort, though this slab didn't. By that functional's static energies this ending would take up more N wherever the film is stable, so a lone fragment here binds to a face that would probably be partly covered. Vibrations are taken on a rigid slab, so by the reduced mass the stretch of a bond to one of its N, other than H's, can be a quarter or more too low. The film is taken to be this form of the crystal, though it may grow in another, or be amorphous.", "method": "Plane-wave PAW DFT in our DFT code. rev-vdW-DF2 made the structures and vibrations, from starts that learned potentials proposed, and r²SCAN+rVV10, optB88-vdW and RPBE are single points on those structures. optB88-vdW is close kin to rev-vdW-DF2, so their agreement shows little, and RPBE has no dispersion, so it binds large fragments too weakly. A star marks what is adsorbed. Each fragment is alone in its cell on a clean face, where a film that grows is crowded and rough. Energies are electronic, with no zero-point energy unless they say so. The slab is Mo72N36, with its lowest 72 atoms held, in a cell of 1.08 nm² by 25 Å, with a dipole correction. Its k-mesh is 2×2 shifted for structures and 3×3 shifted for energies, which are extrapolated from a Gaussian smearing of 0.2 eV. Each energy had a search for lower electronic states. rev-vdW-DF2's also tested for a magnet, and the other methods have spin only where it found one. Wavenumbers are with the slab held still, so by the reduced mass the stretch of a bond to one of its atoms is too low, by up to about half where that atom is much the lighter. Reactants and products are each at their lowest found, and apart, from runs that aren't among those timed here. Atoms count as bonded within 1.22 times the sum of their covalent radii plus 0.1 Å, and hollows of different stacking aren't told apart.", "search": "The learned potential PET-MAD began 18 scans and 40 guesses with the bonds half made, and refined the lowest, which it also tried at 24 other places. Another learned potential climbed from 32 copies of the lowest tops. DFT tried 3 of the lowest paths, and a lower one may exist. Moves between sites and conformers are taken to be faster than the step. One calculator jumped between all these structures, which is the likely cause of any warning on its trajectory's energy.", "known_errors": ["Against 15 barriers of small molecules on Ru, Rh, Ir and NiAl, derived from measurements (three are those of functionals that match molecular beams, one of them RPBE), the mean absolute error was 0.41 eV (46% of the mean size) in rev-vdW-DF2, 0.50 (55%) in r²SCAN+rVV10, 0.35 (39%) in optB88-vdW and 0.16 (18%) in RPBE. On average rev-vdW-DF2 put the 7 from the gas 0.56 eV (77%) too low, the 5 splittings on the surface 0.29 eV (31%) too low and the 3 recombinations 0.28 eV (22%) too high. In rev-vdW-DF2, 29 differences between them of over 0.2 eV (0.87 on average) were 58% off, and 86% had the right sign. So rev-vdW-DF2 missed our pass mark (0.2 eV and 25%, with differences under 50% off and 85% right in sign). RPBE met it. Trends between faces are barely tested. No measured case had a halogen, a precursor or a large ligand, or was on Mo or a silicide.", "In all 26 whole reactions that were checked against tabulated enthalpies (of metal halides, carbonyls and RuO₄), all four methods put the way from the gaseous precursor to the film too far uphill, by a mean 1.6 to 1.9 eV a molecule (47% to 57% of the mean size). Their spread doesn't show this error, and how it's shared among the steps is unknown.", "A random 162 steps were searched again on PET-MAD alone, about three times as hard and from another seed. In rev-vdW-DF2 its top was over 0.1 eV lower (about 14% of a typical barrier) in 24, and that much higher in 11. Only 10 of the lower ones were converged saddles that lead to the products, and those were at most 0.5 eV lower.", "As a test of the program alone, VASP made r²SCAN+rVV10 single points on the same structures for 1099 steps of smaller fragments without spin. Its barriers differed from our DFT code's by a mean 0.004 eV (0.6% of their mean size), and by at most 0.03."], "outcome": "The top is a saddle that was converged on DFT's forces, with a negative curvature along its mode. DFT relaxations from its two sides gave the structures before and after it. Those could stop at 0.05 eV/Å, so either may be a shelf and no true minimum.", "top_above_the_reactants_eV": {"rev-vdW-DF2": 0.48, "r²SCAN+rVV10": 0.6, "optB88-vdW": 0.52, "RPBE": 0.78, "range": "0.30 eV, 50% of their mean size (0.12 eV without RPBE)"}, "reaction_energy_eV": {"rev-vdW-DF2": -0.02, "r²SCAN+rVV10": 0.04, "optB88-vdW": 0.04, "RPBE": 0.12, "range": "0.14 eV, of values near zero (0.06 eV without RPBE)", "signs": "too near zero to tell"}, "rates": {"about": "By transition-state theory, at kT/h over the highest in free energy of the top and the two sides, with no tunnelling, diffusion or count of equivalent paths. Where two fragments meet, a constant is per site, and is to be multiplied by both coverages. The adsorbate's atoms vibrate harmonically on a rigid slab, with imaginary modes and those under 50 cm⁻¹ raised to that, which understates the entropy of what is loosely bound.", "°C": [200, 300, 400], "forward": {"rev-vdW-DF2_zero_point_change_to_the_top_eV": -0.04, "rev-vdW-DF2_prefactor_over_the_top_at_300_°C_per_s": "1.9e+12", "log10_rate_constant_per_s": {"rev-vdW-DF2": [7.6, 8.4, 9.0], "r²SCAN+rVV10": [6.3, 7.3, 8.1], "optB88-vdW": [7.1, 8.0, 8.7], "RPBE": [4.4, 5.8, 6.8], "range": [3.2, 2.6, 2.2], "range_without_RPBE": [1.3, 1.1, 0.9]}}, "backward": {"rev-vdW-DF2_zero_point_change_to_the_top_eV": -0.01, "rev-vdW-DF2_prefactor_over_the_top_at_300_°C_per_s": "1.9e+12", "log10_rate_constant_per_s": {"rev-vdW-DF2": [7.2, 8.1, 8.7], "r²SCAN+rVV10": [6.5, 7.5, 8.2], "optB88-vdW": [7.3, 8.1, 8.8], "RPBE": [5.4, 6.6, 7.4], "range": [1.9, 1.5, 1.4], "range_without_RPBE": [0.8, 0.6, 0.6]}}}, "in_rev-vdW-DF2": {"apart": {"Mo(NH)(CO)2*": "Mo to 4 Mo and 1 N; C to 1 Mo (×2); O to 1 Mo; N to 2 Mo", "Mo(NH)(CO)*": "Mo to 4 Mo and 1 N; C to 1 Mo; O to 1 Mo; N to 2 Mo", "CO*": "C to 4 Mo; O to 1 Mo"}, "along_the_path": {"before": {"eV_against_the_top_on_the_structures_mesh": -0.16, "parting_Mo1–C2_Å": 2.1, "bonded": "Mo to 4 Mo and 1 N; C to 2 Mo (×2); O to 2 Mo (×2); N to 2 Mo"}, "top": {"eV_against_the_top_on_the_structures_mesh": 0.0, "parting_Mo1–C2_Å": 2.58, "bonded": "Mo to 4 Mo and 1 N; C to 3 Mo; O to 2 Mo; C to 1 Mo; O to 1 Mo; N to 2 Mo"}, "after": {"eV_against_the_top_on_the_structures_mesh": -0.29, "parting_Mo1–C2_Å": 3.46, "bonded": "Mo to 4 Mo and 1 N; C to 4 Mo; O to 1 Mo (×2); C to 2 Mo; N to 2 Mo"}}, "at_the_top": {"bonds_to_the_slab_Å": {"Mo1–N(s)": [2.0], "Mo1–Mo(s)": [2.62, 2.67, 2.83, 3.01], "C2–Mo(s)": [2.06, 2.1, 2.66], "O3–Mo(s)": [2.21, 2.28], "C4–Mo(s)": [2.33], "O5–Mo(s)": [2.25], "N6–Mo(s)": [2.13, 2.14]}, "own_bonds_Å": {"Mo1–C2": 2.58, "C2–O3": 1.34, "Mo1–C4": 2.01, "C4–O5": 1.25, "Mo1–N6": 2.13, "N6–H7": 1.02}, "bader_charge_e": -2.06, "bader_charges_e": {"Mo1": 1.04, "C2": -0.1, "O3": -1.1, "C4": 0.21, "O5": -1.17, "N6": -1.29, "H7": 0.36}, "work_function_eV": {"clean": 4.15, "with_it": 4.14}, "d_band_centre_of_the_bonded_atoms_when_clean_eV": -0.31, "largest_move_of_a_slab_atom_Å": 0.44, "wavenumbers_cm-1": "15i 102 121 207 227 266 281 320 323 363 386 399 436 460 495 560 686 729 1077 1406 3384", "structure_Å": "Mo1 0.00 0.00 1.52; C2 -2.49 0.35 0.93; O3 -3.76 0.35 1.34; C4 0.38 -1.97 1.54; O5 0.60 -3.19 1.72; N6 0.10 2.13 1.40; H7 0.09 2.87 2.10; Mo(s) 1.47 -1.13 -0.33; Mo(s) -1.47 1.87 -0.02; N(s) 0.03 0.42 -0.43; Mo(s) 1.51 1.97 -0.19; Mo(s) -1.64 -1.19 -0.21; Mo(s) -4.42 1.77 -0.23; Mo(s) -4.49 -1.06 -0.30; Mo(s) 1.38 -4.02 -0.22"}}, "run_times": ["a search for a fragment's poses with the learned potential PET-MAD (115 atoms): 1,325 s on 16 vCPUs (Intel Xeon).", "a search for a step's saddles with the learned potential PET-MAD (115 atoms): 1,707 s on 16 vCPUs (AMD EPYC).", "rev-vdW-DF2 search for a saddle and its ends in our DFT code, with the learned potential PET-MAD choosing the steps (115 atoms): 1,640 s on 16 vCPUs (AMD EPYC).", "rev-vdW-DF2 relaxation of a slab in our DFT code (108 atoms): 56 s on 16 vCPUs (AMD EPYC).", "rev-vdW-DF2 single point on a slab in our DFT code, with a search for lower electronic states, 3 runs (108 to 115 atoms): 35 to 473 s each on 16 vCPUs (AMD EPYC, Intel Xeon).", "r²SCAN+rVV10 single point on a slab in our DFT code, with a search for lower electronic states, 2 runs (108 to 115 atoms): 332 to 419 s each on 16 vCPUs (Intel Xeon).", "optB88-vdW single point on a slab in our DFT code, with a search for lower electronic states, 2 runs (108 to 115 atoms): 74 to 247 s each on 16 vCPUs (AMD EPYC, Intel Xeon).", "RPBE single point on a slab in our DFT code, with a search for lower electronic states, 2 runs (108 to 115 atoms): 180 to 298 s each on 16 vCPUs (Intel Xeon).", "searches for saddles and their ends with a learned potential, and not DFT (115 atoms): 41 s on one shared H100.", "rev-vdW-DF2 force constants of an adsorbate by finite differences in our DFT code, 2 runs (115 atoms): 788 to 1,114 s each on 16 vCPUs (Intel Xeon)."]}